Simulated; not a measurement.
{"material": "amorphous Bi₄₄Ge₅Te₅₁ oxide", "nominal_atomic_percent": {"Bi": 15.83, "Ge": 1.8, "O": 64.03, "Te": 18.35}, "how_its_cells_were_made": "The learned potential PET-MAD-S 1.6 cooled 6 melts of about 101 atoms (starting temperature 3500 to 4200 K) at 77 to 92 K/ps, with its pressure corrected to DFT's, to 45% of their starting temperature, and then to 300 K in a few ps. VASP, in r²SCAN+rVV10 without spin, then relaxed each glass's atoms and volume at 0 K. Springs kept the hot anions from pairing. So fast a quench leaves more disorder than a real glass has, and the composition may really crystallise or unmix.", "cell": "Number 6 of 6. One cell's values scatter about the glass's.", "atoms_in_the_cell": {"Bi": 16, "Ge": 2, "O": 66, "Te": 19}, "structure": {"method": "A learned potential's quench, last relaxed in r²SCAN+rVV10 by our DFT code.", "cubic_cell_side_angstrom": 11.955, "positions_angstrom": {"Bi": [[10.84, 0.4, 3.15], [6.31, 8.23, 2.97], [7.96, 10.97, 1.15], [5.45, 8.7, 7.22], [7.38, 2.65, 7.94], [8.12, 2.62, 3.35], [11.83, 9.79, 0.23], [10.49, 3.65, 0.77], [2.0, 10.33, 3.14], [8.97, 9.43, 8.99], [7.67, 11.11, 4.85], [6.14, 11.53, 9.85], [0.78, 6.54, 10.49], [10.19, 4.65, 8.8], [3.81, 3.7, 10.45], [1.26, 9.24, 6.73]], "Ge": [[10.27, 8.86, 4.14], [0.86, 5.61, 6.78]], "O": [[1.17, 7.22, 7.26], [0.79, 3.9, 1.65], [7.96, 3.63, 1.43], [0.94, 11.77, 11.47], [11.24, 10.06, 3.38], [4.96, 6.44, 2.55], [1.21, 6.02, 3.34], [3.41, 8.91, 6.25], [8.45, 11.32, 10.52], [5.81, 10.51, 6.15], [8.26, 7.8, 10.55], [3.84, 1.6, 8.32], [6.94, 9.92, 8.84], [1.63, 9.13, 11.12], [2.31, 4.88, 11.44], [5.86, 8.99, 0.87], [6.31, 10.66, 3.14], [5.97, 0.86, 4.57], [11.07, 5.19, 10.63], [2.27, 4.84, 6.06], [8.02, 8.29, 7.16], [5.23, 5.6, 10.82], [0.88, 6.62, 0.73], [8.04, 5.35, 7.06], [6.48, 3.38, 5.94], [3.49, 10.54, 1.11], [10.18, 6.77, 8.04], [2.1, 2.09, 10.21], [10.06, 11.81, 0.64], [1.64, 8.68, 4.57], [4.31, 9.45, 10.62], [3.72, 11.2, 4.13], [1.13, 11.95, 4.58], [7.5, 6.39, 1.81], [9.14, 2.41, 11.37], [8.67, 11.89, 2.95], [7.93, 4.75, 10.14], [10.56, 7.25, 3.35], [11.65, 2.09, 11.85], [10.61, 8.57, 5.88], [6.32, 0.74, 7.64], [2.57, 1.82, 6.06], [7.01, 1.7, 9.91], [3.42, 1.78, 3.37], [10.92, 10.49, 10.39], [4.46, 10.88, 8.33], [7.0, 1.01, 0.69], [3.02, 4.57, 8.71], [11.04, 7.91, 11.13], [8.54, 9.13, 4.09], [9.34, 8.93, 0.98], [9.78, 0.9, 5.24], [4.7, 6.06, 6.92], [5.45, 7.93, 5.1], [9.88, 2.1, 7.84], [0.25, 4.67, 8.09], [10.18, 2.53, 2.6], [2.33, 9.09, 8.66], [3.84, 8.7, 3.14], [0.97, 0.69, 2.06], [6.26, 4.18, 3.42], [9.42, 11.3, 7.57], [5.75, 4.09, 8.66], [11.49, 5.54, 5.54], [8.71, 4.39, 4.53], [1.55, 11.8, 8.33]], "Te": [[4.93, 0.25, 3.11], [1.92, 1.68, 8.31], [4.71, 0.1, 6.82], [7.08, 5.03, 5.3], [2.61, 10.38, 9.94], [1.82, 1.78, 4.37], [3.94, 4.39, 7.02], [3.48, 7.68, 4.72], [10.15, 0.29, 10.74], [2.02, 5.29, 1.45], [10.59, 0.63, 6.93], [6.49, 5.73, 9.44], [11.39, 5.58, 3.65], [6.11, 5.14, 1.77], [7.26, 2.62, 11.67], [4.03, 8.86, 0.5], [9.36, 7.33, 0.03], [9.24, 7.07, 6.43], [1.43, 1.41, 0.36]]}}, "density": {"method": "The volume that VASP's r²SCAN+rVV10 gave after the learned potential's quench.", "known_error": "It was 4% from the measured density (root mean square) in 45 oxide glasses and dense films.", "g_per_cm3": 6.77}, "thermal_conductivity": {"method": "Calculated by the harmonic theory of Allen and Feldman, in r²SCAN+rVV10 without spin, by our plane-wave PAW DFT code. That relaxed the cell's atoms again at its volume, to 0.003 eV/Å, and found its force constants by perturbation theory, at 500 eV and Γ. They were interpolated to 4×4×4 wavevectors, with the long-ranged forces of the Born charges. A mode's diffusivity sums its couplings to the others by the heat flux, and we gave that sum's delta function a Gaussian's standard deviation of 0.82 meV, which is four spacings of the lower half of the modes. The modes have Bose–Einstein statistics, and the structure is frozen at every temperature. Anharmonicity, the long free paths of sound waves, any electrons' heat and a film's interfaces are left out.", "known_error": "It usually reads low, and it failed its check on films. For about 55 bulk oxide glasses at room temperature, it gave a median 0.8 of the measured value, and 0.65 to 1.1 for eight in ten. About a quarter of those were measured as diffusivities, which we multiplied by our own heat capacities. For 19 oxide and nitride films the median was 0.8 too, but that range was 0.5 to 1.6, and it predicted the changes between one laboratory's films no better than assuming none. In–Zn and In–Ga–Zn oxides read 0.45 to 0.75, and no oxide of Hf or Zr could be checked. Other temperatures are nearly unchecked, and the cold values can be much lower still, as Si₃N₄'s was at 100 K.", "cautions": ["Some of these results are doubtful; see the notes after them."], "at_300_k_w_per_m_k": 0.459, "along_x_y_and_z_at_300_k_w_per_m_k": [0.451, 0.44, 0.486], "by_temperature_w_per_m_k": {"100 K": 0.284, "150 K": 0.353, "200 K": 0.401, "250 K": 0.435, "300 K": 0.459, "400 K": 0.488, "500 K": 0.505, "600 K": 0.515}, "notes_on_the_results": {"cautions": ["In this cell, some interpolated modes away from Γ are imaginary, and are left out."]}}, "dielectric_response": {"method": "Perturbation theory in r²SCAN+rVV10 by our DFT code, on a shifted 2×2×2 mesh, with the ions' part from the harmonic modes at Γ. One soft mode can dominate that part in a cell.", "known_error": "These weren't themselves checked against measurements. In 356 oxide cells both constants were a median 2% above those of a method in VASP, whose static constant erred by about 25% against measured oxides. That one was 1.6 to 1.8 times too high for five of nine films with much La or Zr, and only 0.4 to 0.6 of the four highest measured constants, those of Nb₂O₅, SrTa₂O₆, LaLuO₃ and a bismuth borate.", "electronic_dielectric_constant": 4.67, "static_dielectric_constant": 35.4, "mean_born_charges_e": {"Bi": 4.29, "Ge": 3.89, "O": -2.28, "Te": 3.89}}, "run_times": ["r²SCAN+rVV10 relaxation, perturbation theory with a field and Allen–Feldman sums in our DFT code (103 atoms): 838 s on 16 vCPUs (AMD EPYC)."]}